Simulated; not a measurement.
{"fragment": "Al(N(CH3)2)2Cp", "formula": "AlC9H17N2", "abbreviations": {"Cp": "cyclopentadienyl, C5H5"}, "face": "NiAl(110)", "about": "Part of a network of reactions for the thermal atomic layer deposition of NiAl on itself. The slab was cut from the crystal at rev-vdW-DF2's lattice (a = 2.881 Å), and is 6.2 Å thick, with its lowest 50% of atoms held and Al and Ni outermost. In rev-vdW-DF2 it had the lowest surface energy of 8 endings of 5 low-index faces that aren't polar, each in its smallest cell, at chemical potentials midway between those of the film's equilibria with its two neighbouring solids. In rev-vdW-DF2's tests of this slab with Cl, CO and an adatom, a finer k-mesh than the energies' moved an energy of adsorption by up to 0.02 eV (1.2%), a wider cell (where the site was the same) by 0.01 eV (1.1%), and more held layers by 0.04 eV (2.9%), where the percentages are of those energies' mean size.", "method": "Plane-wave PAW DFT. rev-vdW-DF2 made the structures and vibrations, from starts that learned potentials proposed, and r²SCAN+rVV10, optB88-vdW and RPBE are single points on those structures. optB88-vdW is close kin to rev-vdW-DF2, so their agreement shows little, and RPBE has no dispersion, so it binds large fragments too weakly. A star marks what is adsorbed. Each fragment is alone in its cell on a clean face, where a film that grows is crowded and rough. Energies are electronic, with no zero-point energy unless they say so. The slab is Al56Ni56, with its lowest 56 atoms held, in a cell of 1.64 nm² by 25 Å, with a dipole correction. Its k-mesh is 2×2 shifted for structures and 3×3 for energies, which are extrapolated from a Gaussian smearing of 0.2 eV. Each energy had a search for lower electronic states. rev-vdW-DF2's also tested for a magnet, and the other methods have spin only where it found one. Free molecules and solids were relaxed in rev-vdW-DF2 too, in cells and meshes of their own, and each method has one cutoff for them and the slab. Atoms count as bonded within 1.22 times the sum of their covalent radii plus 0.1 Å, and hollows of different stacking aren't told apart. Wavenumbers are with the slab held still, so by the reduced mass the stretch of a bond to one of its atoms is too low, by up to about half where that atom is much the lighter.", "search": "The learned potential PET-MAD relaxed 112 starts, which were made by docking it at random sites. It then tried 96 changes to the lowest. Another learned potential relaxed 144 more starts. DFT relaxed 4 of the proposed structures.", "known_errors": ["Against 9 binding energies of H, O and small molecules on Ru, Rh and Ir, derived from measurements, the mean absolute error was 0.33 eV (29% of the mean size) in rev-vdW-DF2, 0.49 (43%) in r²SCAN+rVV10, 0.33 (29%) in optB88-vdW and 0.29 (25%) in RPBE. In rev-vdW-DF2, all of them were too strong. RPBE's error is mostly that of NH₃ and two alkanes, which it binds too weakly or not at all. In rev-vdW-DF2, 7 differences between them of over 0.2 eV (0.61 on average) were 25% off, and 100% had the right sign. So rev-vdW-DF2 missed our pass mark (0.2 eV and 25%, with differences under 50% off and 85% right in sign). Trends between faces are barely tested. No measured case had a halogen, a precursor or a large ligand, or was on Mo or a compound.", "In all 26 whole reactions that were checked against tabulated enthalpies (of metal halides, carbonyls and RuO₄), all four methods put the way from the gaseous precursor to the film too far uphill, by a mean 1.6 to 1.9 eV a molecule (47% to 57% of the mean size). Their spread doesn't show this error, and how it's shared among the steps is unknown.", "A random 75 early fragments were searched again, about three times as hard and from another seed. In rev-vdW-DF2 that found a state over 0.1 eV lower (3% of a mean formation energy) in 6 of them, by at most 0.8 eV. The larger ones among them had had about 50 to 65 starts on PET-MAD, where later ones have 112."], "adsorption_energy_eV": {"reaction": "Al(N(CH3)2)2Cp(g) → Al(N(CH3)2)2(Cp)*", "rev-vdW-DF2": -2.49, "r²SCAN+rVV10": -2.69, "optB88-vdW": -2.61, "RPBE": -0.37, "range": "2.32 eV, 114% of their mean size (0.20 eV without RPBE)", "signs": "agree"}, "formation_energy_eV": {"reaction": "Al(solid) + 9 CH4(g) + 2 NH3(g) → Al(N(CH3)2)2(Cp)* + 12.5 H2(g)", "rev-vdW-DF2": 6.73, "r²SCAN+rVV10": 7.76, "optB88-vdW": 6.31, "RPBE": 10.59, "range": "4.28 eV, 55% of their mean size (1.45 eV without RPBE)", "signs": "agree"}, "desorption": {"about": "Whole, by detailed balance with an ideal gas, assuming that every collision sticks with no barrier, on 15 sites a nm². It may react sooner. The adsorbate's atoms vibrate harmonically on a rigid slab, with imaginary modes and those under 50 cm⁻¹ raised to that, which understates the entropy of what is loosely bound.", "°C": [200, 300, 400], "rev-vdW-DF2_zero_point_change_on_adsorbing_eV": 0.08, "free_energy_of_adsorption_at_10_Pa_eV": {"rev-vdW-DF2": [-0.79, -0.45, -0.12], "r²SCAN+rVV10": [-0.99, -0.64, -0.31], "optB88-vdW": [-0.91, -0.57, -0.23]}, "log10_rate_constant_per_s": {"rev-vdW-DF2": [-4.7, -0.2, 2.8], "r²SCAN+rVV10": [-6.7, -1.9, 1.4], "optB88-vdW": [-5.9, -1.3, 2.0], "range": [2.0, 1.7, 1.4]}, "unbound_at_this_structure_or_too_weakly_bound_for_a_rate_in": ["RPBE"]}, "in_rev-vdW-DF2": {"bonded": "Al to 2 Al and 1 Ni; N to 1 Al (×2)", "bonds_to_the_slab_Å": {"Al1–Ni(s)": [2.4], "Al1–Al(s)": [2.83, 2.84], "N6–Al(s)": [2.07], "N15–Al(s)": [2.07]}, "own_bonds_Å": {"Al1–N6": 1.99, "C2–N6": 1.48, "N6–C7": 1.48, "Al1–N15": 1.99, "C11–N15": 1.48, "N15–C16": 1.48, "C20–C22": 1.44, "C22–C24": 1.38, "Al1–C26": 2.09, "C24–C26": 1.47, "C20–C28": 1.38, "C26–C28": 1.47}, "bader_charge_e": -0.31, "bader_charges_e": {"Al1": 2.16, "C2": 0.28, "N6": -1.48, "C7": 0.3, "C11": 0.28, "N15": -1.48, "C16": 0.3, "C20": -0.08, "C22": -0.08, "C24": -0.08, "C26": -0.53, "C28": -0.08}, "work_function_eV": {"clean": 4.87, "with_it": 4.09}, "d_band_centre_of_the_bonded_atoms_when_clean_eV": -1.54, "largest_move_of_a_slab_atom_Å": 0.24, "wavenumbers_cm-1": "45 63 70 79 94 130 134 156 174 184 193 202 209 220 229 235 258 319 352 367 375 391 409 415 434 523 541 581 631 713 743 781 815 823 873 882 890 893 967 970 1013 1018 1037 1069 1075 1077 1085 1094 1108 1128 1132 1194 1197 1218 1285 1377 1381 1384 1400 1407 1408 1412 1415 1423 1430 1436 1448 1453 1472 1493 2871 2873 2897 2903 2927 2928 2954 2957 2960 2962 2973 3036 3062 3114 3125 3154 3160", "poses_and_their_eV_above_it_on_the_structures_mesh": [["Al to 2 Al and 1 Ni; N to 1 Al (×2)", 0.0], ["Al to 2 Al and 1 Ni; N to 1 Al (×2)", 0.07], ["Al to 2 Al and 1 Ni; N to 1 Al (×2)", 0.12]], "structure_Å": "Al1 0.00 0.00 2.15; C2 2.52 1.20 2.77; H3 3.61 1.25 2.61; H4 2.33 1.32 3.85; H5 2.07 2.05 2.22; N6 1.98 -0.09 2.28; C7 2.72 -1.14 3.02; H8 2.40 -1.19 4.08; H9 3.80 -0.92 2.99; H10 2.58 -2.12 2.55; C11 -2.01 -1.93 2.76; H12 -2.05 -1.71 3.84; H13 -2.44 -2.93 2.61; H14 -2.63 -1.21 2.21; N15 -0.61 -1.89 2.29; C16 0.11 -2.95 3.04; H17 1.07 -3.18 2.58; H18 0.26 -2.66 4.10; H19 -0.49 -3.87 3.02; C20 -1.40 3.31 3.04; H21 -1.36 4.36 2.79; C22 -2.59 2.49 3.04; H23 -3.59 2.84 2.79; C24 -2.25 1.23 3.47; H25 -2.96 0.42 3.64; C26 -0.80 1.16 3.69; H27 -0.42 0.60 4.55; C28 -0.34 2.54 3.47; H29 0.67 2.90 3.64; Al(s) 2.06 -0.32 0.23; Al(s) -0.40 -2.05 0.23; Ni(s) -0.36 0.50 -0.16"}, "run_times": ["a search for a fragment's poses with the learned potential PET-MAD (141 atoms): 1,509 s on 16 vCPUs (Intel Xeon).", "relaxations with a learned potential, and not DFT (141 atoms): 44 s on one shared H100.", "rev-vdW-DF2 relaxation of a slab, 5 runs (112 to 141 atoms): 39 to 651 s each on 16 vCPUs (AMD EPYC).", "rev-vdW-DF2 single point on a slab, with a search for lower electronic states, 3 runs (112 to 141 atoms): 30 to 409 s each on 16 vCPUs (AMD EPYC).", "r²SCAN+rVV10 single point on a slab, with a search for lower electronic states, 2 runs (112 to 141 atoms): 181 to 452 s each on 16 vCPUs (AMD EPYC, Intel Xeon).", "optB88-vdW single point on a slab, with a search for lower electronic states, 2 runs (112 to 141 atoms): 49 to 120 s each on 16 vCPUs (AMD EPYC).", "RPBE single point on a slab, with a search for lower electronic states, 2 runs (112 to 141 atoms): 39 to 72 s each on 16 vCPUs (AMD EPYC).", "rev-vdW-DF2 force constants of an adsorbate by finite differences in the DFT code, 5 runs (141 atoms): 1,360 to 1,515 s each on 16 vCPUs (AMD EPYC)."]}